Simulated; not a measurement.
{"material": "amorphous SiO₂/largely crystalline HfO₂ with an oxide layer of 75% Gd and 25% Ge", "family": "dipole layers between amorphous silica and largely crystalline hafnia", "design": {"dopant": "Ge", "codopant": "Gd", "share": 75}, "added_cations_1e14_per_cm2": {"Gd": 5.44, "Ge": 1.81}, "method": "Learned potentials made this structure. NEP89 quenched the two films, and PET-MAD relaxed them, and then, with every mass set to 25 u, melted the middle of the stack at 5000 K, held it at 3200 K for 4.5 ps, cooled it to 1400 K in 9 ps and then to 100 K, and relaxed it. r²SCAN in VASP at 420 eV (PAW, Γ point, dipole correction) then relaxed it for up to 12 steps, towards 0.12 eV/Å. Atoms tagged 0 stayed where the potentials put them, and those tagged 2 moved as one body. A threshold shift is the vacuum step of a blank, which is the same stack with a layer of HfO₂, less this stack's. The learned potential is poor for open 4f shells, so it melted Y in place of Gd, and only the DFT relaxation tells the two apart. There Gd is trivalent, with its 4f electrons held in the core, so their levels are left out of the gap. Our DFT code has no PAW file of Eu, Gd or Yb with 4f in the core, so VASP calculated these cells. The undoped ones are our DFT code's.", "check_against_measurements": "This method missed its check: for six elements, differences between mean shifts were 0.32 V off, where 0.25 was allowed and predicting no change gives 0.44. That supports a large change's direction, and not its size. The other quantities are unchecked. Measured with Gd alone, in other stacks: about −0.35 V from a cap of unknown dose, though +0.11 V without the gate's silicon overlayer (Caraveo-Frescas et al., Applied Physics Letters, 2012). No measured shift was compared for Ge.", "limits": "There is no silicon channel, gate metal or fixed charge, and the layer was put at the interface by hand. The potentials have no explicit long-range electrostatics. PET-MAD's energies favour large dipoles more than r²SCAN's do, so it probably exaggerates differences between layers. The slab's free faces can set its gap. The melt's height is fixed by an assumed volume for each oxide, which the added thickness mostly repeats.", "note": "This is one small glass. Its step scatters from glass to glass by 0.6 to 1.2 V, depending on the layer, so only the mean of many is a prediction. A state's shares are of its weight inside VASP's PAW spheres, and another division would give other shares.", "zero_of_the_shifts": "The blank only adds HfO₂ to HfO₂, which should shift nothing, yet its vacuum step lies 0.26 ± 0.05 V from that of the stack with no layer, for an unknown cause. So the zero of these shifts is unsure by about that much, and those from the blank were mostly more negative than the measured ones.", "threshold_shift_of_all_cells_V": {"mean": -0.382, "standard_error": 0.074, "cells": 127, "mean_from_the_stack_with_no_layer": -0.122}, "r2SCAN": {"vacuum_step_hafnia_less_silica_eV": -2.237, "slab_gap_eV": 3.576, "highest_filled_state_shares": {"O": 0.92, "Si": 0.01, "Hf": 0.0, "Ge": 0.0, "Gd": 0.07}, "lowest_empty_state_shares": {"O": 0.15, "Si": 0.0, "Hf": 0.84, "Ge": 0.01, "Gd": 0.01}, "threshold_shift_V": 0.712, "largest_force_left_eV_per_angstrom": 0.678, "dopants": {"Gd": {"effective_coordination_number": 5.43, "oxygen_bond_angstrom": 2.294, "share_of_its_oxygens_on_Si": 0.62, "share_of_its_oxygens_on_Hf": 0.42}, "Ge": {"effective_coordination_number": 4.31, "oxygen_bond_angstrom": 1.799, "share_of_its_oxygens_on_Si": 0.22, "share_of_its_oxygens_on_Hf": 0.56}}, "Si_O_Si_bridges": 39, "oxygens_on_one_Si": 18, "O_O_bonds": 0}, "structure_from_the_learned_potentials": {"cell_angstrom": [10.5, 10.5, 29.0], "elements": "O Si Si O O O Si O O O O Si O Si Si O Si Si O O O Si Si O O O O O O O O O Si O O O Si Si O O O Si O O O O Si O Si O Si O O O O Si O O Si Si O O Si Si O O Si O Si O O O Hf O O Hf O O Hf O O O Hf Hf Hf O O Hf O O Hf O O Hf O O O Hf O O O O O O Hf Hf O O O O O O O O O O O Hf Hf O O O O O O Hf Hf O O Hf O O Hf Hf Hf O O O O Hf O Hf Hf Hf O Ge Gd O O Gd O Gd O Gd Gd Ge Gd O O O O O O O O", "tags": "110111100111101011111011101101111001010000000011000001100111110010010000122122112221122122111222111111122111211212221221112122122211222221111221111111111111111111111", "positions_angstrom": [[1.42, 2.491, 9.415], [1.403, 8.101, 9.256], [0.545, 3.571, 8.652], [9.255, 0.26, 10.579], [10.352, 4.512, 9.779], [1.542, 7.882, 17.856], [7.983, 1.158, 11.053], [4.433, 6.752, 5.065], [5.133, 9.379, 5.561], [3.858, 2.159, 10.342], [4.84, 5.509, 9.301], [9.648, 5.723, 10.543], [3.701, 0.267, 16.852], [8.955, 9.348, 6.701], [7.411, 8.641, 14.69], [5.259, 4.156, 5.121], [6.416, 0.841, 13.633], [2.102, 5.013, 12.495], [1.897, 1.83, 11.961], [4.949, 1.151, 13.094], [8.541, 5.208, 11.702], [8.358, 6.497, 7.955], [2.075, 8.207, 12.219], [8.401, 2.675, 11.396], [7.894, 8.084, 16.146], [4.256, 7.725, 7.502], [8.769, 6.54, 9.488], [0.055, 6.662, 11.447], [6.817, 6.023, 7.878], [8.786, 8.698, 13.767], [2.347, 4.354, 11.041], [9.987, 3.392, 15.311], [6.154, 10.316, 9.204], [9.848, 2.943, 7.677], [9.446, 10.3, 7.915], [10.122, 0.878, 13.962], [4.066, 5.213, 5.499], [2.431, 2.738, 10.689], [5.896, 3.523, 7.531], [5.955, 1.586, 5.605], [10.474, 4.151, 5.388], [6.244, 3.152, 5.985], [1.408, 8.662, 7.738], [2.59, 8.597, 5.498], [10.284, 9.016, 5.776], [8.441, 7.936, 7.275], [7.432, 3.992, 11.357], [10.315, 8.536, 9.601], [6.064, 0.06, 6.219], [7.864, 3.404, 5.798], [1.165, 8.214, 6.205], [2.559, 4.74, 5.051], [1.379, 4.453, 7.554], [6.816, 1.162, 9.924], [10.417, 9.545, 15.847], [1.242, 4.994, 6.002], [0.971, 6.608, 6.034], [2.416, 6.764, 9.066], [2.929, 1.751, 16.659], [9.144, 9.664, 9.376], [7.514, 9.321, 9.276], [7.038, 4.194, 9.805], [9.262, 3.897, 6.463], [3.867, 6.323, 8.292], [5.019, 9.713, 10.125], [5.434, 0.229, 7.719], [4.122, 8.143, 5.904], [2.048, 8.719, 10.661], [6.134, 4.733, 8.592], [9.126, 5.378, 7.105], [7.634, 10.082, 6.062], [3.843, 5.244, 7.098], [2.289, 3.576, 19.69], [5.69, 7.496, 22.132], [5.689, 10.22, 21.939], [2.237, 7.057, 19.609], [9.19, 7.496, 22.131], [7.442, 5.01, 23.894], [10.204, 7.821, 16.95], [7.107, 3.713, 19.885], [9.192, 10.219, 21.939], [0.439, 2.569, 23.944], [9.19, 3.717, 23.52], [9.072, 2.984, 19.648], [8.072, 10.429, 18.714], [3.939, 5.01, 23.894], [9.188, 2.245, 22.131], [6.393, 6.42, 16.191], [3.939, 7.818, 23.946], [7.439, 2.568, 23.949], [8.925, 7.474, 19.773], [0.434, 3.137, 20.271], [9.594, 1.293, 18.698], [9.191, 8.966, 23.522], [0.44, 7.818, 23.945], [0.441, 10.261, 23.896], [0.358, 6.966, 20.342], [5.233, 9.526, 19.976], [5.874, 5.859, 17.96], [5.005, 5.53, 15.08], [9.314, 3.739, 17.782], [5.914, 0.128, 18.444], [7.389, 6.338, 20.362], [0.439, 5.011, 23.894], [2.19, 3.716, 23.52], [5.846, 1.13, 16.51], [7.211, 8.878, 19.813], [7.867, 5.182, 15.544], [7.44, 10.259, 23.896], [4.281, 0.846, 20.304], [2.081, 5.273, 18.831], [9.192, 4.97, 21.936], [0.724, 8.547, 13.114], [2.191, 10.219, 21.939], [5.69, 4.97, 21.938], [5.69, 2.245, 22.133], [7.514, 1.263, 20.241], [5.69, 3.717, 23.521], [7.439, 6.381, 22.42], [0.601, 4.738, 13.081], [4.357, 3.653, 19.925], [9.51, 9.017, 18.535], [2.19, 2.245, 22.131], [7.852, 0.577, 16.815], [3.94, 2.569, 23.946], [3.94, 1.13, 22.422], [5.733, 5.275, 19.789], [7.44, 7.818, 23.948], [2.189, 4.97, 21.937], [2.19, 8.966, 23.521], [10.303, 6.182, 15.689], [2.946, 4.122, 13.558], [0.439, 6.38, 22.419], [5.691, 8.967, 23.522], [0.438, 1.13, 22.421], [2.189, 7.497, 22.129], [3.94, 10.26, 23.897], [4.044, 6.386, 20.357], [2.548, 2.4, 18.097], [3.29, 8.775, 16.965], [3.701, 8.6, 19.095], [7.439, 1.131, 22.422], [3.939, 6.381, 22.42], [5.708, 2.178, 19.596], [6.647, 2.0, 14.767], [9.368, 4.726, 16.307], [3.8, 0.308, 11.437], [5.986, 2.601, 17.703], [4.987, 8.043, 16.318], [9.861, 1.506, 16.445], [1.582, 1.629, 15.789], [1.04, 2.635, 13.82], [7.467, 0.522, 12.468], [5.014, 3.588, 14.087], [9.645, 6.336, 13.414], [10.27, 9.682, 14.093], [4.187, 7.416, 14.212], [6.498, 7.474, 14.081], [6.498, 10.02, 14.661], [4.159, 2.4, 15.819], [2.53, 6.621, 12.558], [3.353, 8.995, 12.795], [9.168, 6.497, 18.089], [6.271, 4.016, 12.412], [2.525, 8.117, 15.347]]}, "structure_after_r2SCAN": {"cell_angstrom": [10.5, 10.5, 29.0], "elements": "O Si Si O O O Si O O O O Si O Si Si O Si Si O O O Si Si O O O O O O O O O Si O O O Si Si O O O Si O O O O Si O Si O Si O O O O Si O O Si Si O O Si Si O O Si O Si O O O Hf O O Hf O O Hf O O O Hf Hf Hf O O Hf O O Hf O O Hf O O O Hf O O O O O O Hf Hf O O O O O O O O O O O Hf Hf O O O O O O Hf Hf O O Hf O O Hf Hf Hf O O O O Hf O Hf Hf Hf O Ge Gd O O Gd O Gd O Gd Gd Ge Gd O O O O O O O O", "tags": "110111100111101011111011101101111001010000000011000001100111110010010000122122112221122122111222111111122111211212221221112122122211222221111221111111111111111111111", "positions_angstrom": [[1.429, 2.448, 9.358], [1.426, 8.091, 9.26], [0.545, 3.571, 8.652], [9.288, 0.27, 10.543], [10.37, 4.479, 9.809], [2.086, 7.479, 18.143], [7.967, 1.05, 11.073], [4.433, 6.752, 5.065], [5.133, 9.379, 5.561], [3.885, 1.949, 10.256], [4.846, 5.515, 9.303], [9.63, 5.681, 10.561], [4.036, -0.114, 16.821], [8.955, 9.348, 6.701], [7.502, 8.396, 14.823], [5.259, 4.156, 5.121], [6.5, 0.556, 13.621], [2.124, 4.838, 12.45], [1.955, 1.678, 11.883], [5.044, 0.944, 13.084], [8.52, 5.103, 11.676], [8.358, 6.497, 7.955], [2.137, 8.046, 12.254], [8.307, 2.57, 11.479], [7.858, 7.91, 16.331], [4.256, 7.725, 7.502], [8.789, 6.521, 9.488], [0.019, 6.589, 11.519], [6.817, 6.023, 7.878], [8.896, 8.527, 13.944], [2.449, 4.194, 11.006], [10.466, 3.306, 15.54], [6.149, 10.256, 9.188], [9.848, 2.943, 7.677], [9.446, 10.3, 7.915], [10.216, 0.717, 14.057], [4.066, 5.213, 5.499], [2.483, 2.589, 10.605], [5.896, 3.523, 7.531], [5.955, 1.586, 5.605], [10.474, 4.151, 5.388], [6.244, 3.152, 5.985], [1.408, 8.662, 7.738], [2.59, 8.597, 5.498], [10.284, 9.016, 5.776], [8.441, 7.936, 7.275], [7.398, 3.921, 11.336], [10.35, 8.527, 9.628], [6.064, 0.06, 6.219], [7.864, 3.404, 5.798], [1.165, 8.214, 6.205], [2.559, 4.74, 5.051], [1.379, 4.453, 7.554], [6.768, 1.078, 9.982], [10.702, 9.303, 15.896], [1.242, 4.994, 6.002], [0.971, 6.608, 6.034], [2.416, 6.749, 9.063], [3.247, 1.358, 16.613], [9.171, 9.648, 9.372], [7.542, 9.301, 9.275], [7.041, 4.138, 9.779], [9.262, 3.897, 6.463], [3.867, 6.323, 8.292], [5.027, 9.554, 10.059], [5.434, 0.229, 7.719], [4.122, 8.143, 5.904], [2.095, 8.641, 10.711], [6.134, 4.733, 8.592], [9.126, 5.378, 7.105], [7.634, 10.082, 6.062], [3.843, 5.244, 7.098], [2.779, 3.01, 19.706], [6.237, 6.715, 22.06], [6.236, 9.438, 21.867], [2.799, 6.429, 19.686], [9.737, 6.714, 22.059], [7.989, 4.228, 23.821], [11.121, 7.499, 16.765], [7.608, 2.964, 19.996], [9.739, 9.438, 21.867], [0.986, 1.788, 23.871], [9.737, 2.935, 23.448], [9.572, 2.354, 19.696], [8.533, 9.764, 18.42], [4.486, 4.229, 23.822], [9.735, 1.464, 22.059], [6.648, 6.054, 16.178], [4.486, 7.037, 23.874], [7.986, 1.787, 23.877], [9.497, 6.824, 19.628], [0.955, 2.486, 20.271], [9.978, 0.691, 18.671], [9.738, 8.184, 23.45], [0.988, 7.036, 23.873], [0.988, 9.479, 23.824], [0.871, 6.278, 20.309], [5.878, 8.876, 19.887], [6.358, 5.396, 17.991], [5.217, 5.193, 15.121], [9.639, 3.266, 17.923], [6.355, -0.471, 18.3], [8.016, 5.609, 20.248], [0.986, 4.229, 23.822], [2.738, 2.934, 23.448], [6.204, 0.81, 16.492], [7.771, 8.176, 19.618], [8.268, 4.962, 15.691], [7.987, 9.477, 23.824], [4.803, 0.128, 20.28], [2.584, 4.705, 18.823], [9.739, 4.188, 21.864], [0.838, 8.45, 13.169], [2.738, 9.437, 21.867], [6.238, 4.189, 21.866], [6.238, 1.464, 22.061], [7.923, 0.391, 20.189], [6.238, 2.935, 23.448], [7.986, 5.6, 22.348], [0.623, 4.505, 12.987], [4.836, 2.963, 19.93], [10.002, 8.368, 18.364], [2.738, 1.463, 22.059], [8.221, 0.298, 16.703], [4.487, 1.788, 23.874], [4.487, 0.348, 22.35], [6.277, 4.549, 19.706], [7.988, 7.036, 23.876], [2.736, 4.188, 21.865], [2.737, 8.184, 23.449], [10.652, 6.05, 15.495], [3.026, 4.013, 13.539], [0.986, 5.599, 22.347], [6.238, 8.185, 23.45], [0.986, 0.348, 22.349], [2.737, 6.715, 22.057], [4.487, 9.478, 23.825], [4.61, 5.651, 20.317], [2.79, 1.866, 18.082], [3.679, 8.431, 17.173], [4.312, 7.955, 19.134], [7.986, 0.349, 22.35], [4.486, 5.6, 22.348], [6.206, 1.482, 19.639], [6.835, 1.716, 14.721], [9.777, 4.598, 16.552], [3.815, 0.105, 11.432], [6.353, 2.162, 17.809], [5.156, 7.608, 16.283], [10.239, 1.306, 16.499], [1.954, 1.31, 15.658], [1.172, 2.444, 13.8], [7.53, 0.254, 12.437], [5.081, 3.29, 14.055], [9.623, 6.103, 13.489], [10.376, 9.519, 14.172], [4.221, 7.061, 14.311], [6.723, 7.15, 14.158], [6.538, 9.739, 14.682], [4.503, 2.094, 15.922], [2.526, 6.444, 12.555], [3.46, 8.734, 12.882], [9.982, 5.917, 17.862], [6.208, 4.0, 12.364], [2.525, 7.723, 15.711]]}, "run_times": ["melt and quench of 2 cells with the learned potential PET-MAD, 64 runs (165 atoms): 3,140 to 6,475 s each on 4 vCPUs (AMD EPYC, Intel Xeon).", "r²SCAN relaxation in VASP, 128 runs (165 atoms): 1,196 to 7,557 s each on 16 vCPUs (AMD EPYC, Intel Xeon).", "HSE06 single point in VASP, 4 runs (165 atoms): 1,632 to 2,377 s each on 16 vCPUs (AMD EPYC)."]}